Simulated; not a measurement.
{"formula": "SrMg3", "space_group": "R-3m", "property": "electric field gradients and quadrupole couplings", "method": {"name": "r²SCAN", "program": "dft", "known_error": "In our tests on 74 crystals, 83 quadrupole couplings of various elements lay typically 10% from the measured ones, and within 25% four times in five, though small ones can be far off."}, "notes": ["The gradients are for atoms at rest. Vzz is the tensor's principal value of largest size. A coupling is the size of eQVzz/h, for the isotope's tabulated quadrupole moment Q (Stone, IAEA, INDC(NDS)-0833, 2021). A site's number counts its element's sites in the structure's order."], "caution": "Some of these results are doubtful; see the notes after them.", "values": {"sites": {"Sr1": {"Vzz_1e21_V_per_m2": null}, "Sr2": {"Vzz_1e21_V_per_m2": -0.22, "asymmetry": 0.0, "isotope": "87Sr", "quadrupole_coupling_size_MHz": 1.59, "highest_NQR_line_MHz": 0.265}, "Mg1": {"Vzz_1e21_V_per_m2": 0.02}, "Mg2": {"Vzz_1e21_V_per_m2": -0.64, "asymmetry": 0.0, "Vzz_axis": "along c", "isotope": "25Mg", "quadrupole_coupling_size_MHz": 3.08, "highest_NQR_line_MHz": 0.925}, "Mg3": {"Vzz_1e21_V_per_m2": 0.28, "asymmetry": 0.13, "Vzz_axis": "at right angles to c", "isotope": "25Mg", "quadrupole_coupling_size_MHz": 1.33, "highest_NQR_line_MHz": 0.397}}}, "structure": {"cell": {"a": 6.352, "c": 30.552}, "sites": [["Sr", "3a", 0, 0, 0], ["Sr", "6c", 0, 0, 0.143], ["Mg", "3b", 0, 0, 0.5], ["Mg", "6c", 0, 0, 0.3336], ["Mg", "18h", 0.1659, 0.8341, 0.2513]], "relaxed_in": "r²SCAN", "starting_structure": "a calculated one from the Alexandria database"}, "ground_state": {"method": "r²SCAN", "program": "dft", "energy_above_hull_meV_per_atom": 11, "magnetic_order": "none"}, "notes_on_the_results": {"notes": ["In 10²¹ V/m², Vzz comes out as +1.24 (asymmetry 0.00) at Sr1. That isn't given as a value, since it changes much with the k-points.", "At Mg1, a coarser mesh of k-points changes the gradient by 242%.", "At Mg2, a coarser mesh of k-points changes the gradient by 16%.", "At Mg3, a coarser mesh of k-points changes the gradient by 5%.", "At Sr2, a coarser mesh of k-points may change the gradient by up to a quarter, or by 0.04 × 10²¹ V/m² where it is small.", "At Mg1 the asymmetry comes out as 0.01, with Vzz along c, and 25Mg's coupling and highest NQR line as 0.079 and 0.024 MHz. Only Vzz is given as a value, and it shows only that the gradient is near zero, since in a metal so small a one may be mostly the k-mesh's noise.", "The remaining notes are on the crystal's structure and ground state.", "The crystal's relaxation began in space group C2/m with 12 atoms in the primitive cell, and ended within 0.03 Å of the higher symmetry of space group R-3m."]}, "run_times": {"this_property": ["r²SCAN single point with electric field gradients, 2 runs (12 atoms): 10 s (256 k-points) and 16 s (500 k-points) on 16 vCPUs (AMD EPYC)."]}}